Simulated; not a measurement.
{"formula": "NdSbTe", "space_group": "P4/nmm", "property": "a calculation that gave no result", "of": {"calculation": "the Raman spectrum"}, "method": {"name": "the Raman spectrum, for the crystal as relaxed in r²SCAN+rVV10", "program": "our DFT code"}, "notes": ["The remaining notes are on the crystal's structure and ground state.", "Nd is calculated as trivalent, with its 4f electrons held in the core, so their moment and levels are left out. Its PAW file is pslibrary's, regenerated with an added f projector that was set by agreement with VASP.", "The ground state's values with spin–orbit coupling are our DFT code's without it, plus the changes that VASP finds in r²SCAN, since our DFT code can't add it with our PAW files that hold 4f electrons in the core."], "structure": {"origin_choice": 2, "cell": {"a": 4.32, "c": 9.549}, "sites": [["Nd", "2c", 0.25, 0.25, 0.2757], ["Sb", "2a", 0.75, 0.25, 0], ["Te", "2c", 0.25, 0.25, 0.6234]], "relaxed_in": "r²SCAN+rVV10", "starting_structure": "a calculated one from the Materials Project"}, "ground_state": {"method": "r²SCAN+rVV10", "program": "our DFT code", "energy_above_hull_meV_per_atom": 0, "magnetic_order_without_4f_moments": "none"}, "notes_on_the_results": {"notes": ["The electrons settled in another state."]}, "run_times": {"this_calculation": ["Our DFT code, r²SCAN+rVV10 finite-difference Γ-point phonons with their ground state (6 atoms, 486 k-points): 1.8 min on 16 vCPUs (Intel Xeon)."]}}